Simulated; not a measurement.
{"material": "amorphous In₉₀Zn₁₀ oxide", "nominal_atomic_percent": {"In": 36.73, "O": 59.18, "Zn": 4.08}, "how_its_cells_were_made": "The learned potential PET-MAD-S 1.6 cooled 6 melts of about 98 atoms (starting temperature 3000 to 3600 K) at 71 to 600 K/ps, with its pressure corrected to DFT's, to 45% of their starting temperature, and then to 300 K in a few ps. VASP, in r²SCAN+rVV10 without spin, then relaxed each glass's atoms and volume at 0 K. Springs kept the hot anions from pairing. So fast a quench leaves more disorder than a real glass has, and the composition may really crystallise or unmix.", "cell": "Number 1 of 6. One cell's values scatter about the glass's.", "atoms_in_the_cell": {"In": 36, "O": 58, "Zn": 4}, "structure": {"method": "A learned potential's quench, last relaxed in r²SCAN+rVV10 by our DFT code.", "cubic_cell_side_angstrom": 10.974, "positions_angstrom": {"In": [[0.92, 4.86, 8.65], [9.43, 5.53, 0.64], [2.08, 1.35, 7.97], [8.67, 8.44, 10.13], [1.05, 4.64, 2.88], [5.73, 3.37, 7.38], [7.7, 0.42, 10.5], [2.47, 1.89, 2.6], [7.92, 1.51, 4.84], [9.59, 2.78, 7.33], [6.07, 6.26, 9.76], [5.81, 9.19, 4.9], [4.36, 0.89, 5.61], [10.85, 2.8, 10.75], [0.94, 8.58, 8.56], [3.94, 3.23, 10.44], [3.46, 6.95, 3.45], [0.28, 7.81, 2.16], [8.67, 5.89, 7.28], [5.73, 1.57, 2.51], [5.41, 9.32, 1.05], [0.12, 1.19, 4.77], [2.73, 6.3, 10.96], [7.25, 3.38, 10.08], [8.91, 7.19, 4.34], [2.54, 10.86, 10.75], [2.75, 9.81, 2.67], [8.04, 10.01, 2.72], [0.7, 6.24, 5.74], [3.06, 3.73, 5.42], [1.87, 9.61, 5.5], [9.26, 9.54, 6.7], [3.7, 6.57, 6.91], [5.26, 9.33, 8.66], [10.71, 10.93, 1.69], [6.57, 6.56, 1.8]], "O": [[7.87, 3.86, 7.94], [10.08, 7.42, 0.38], [4.21, 9.61, 10.37], [8.85, 2.14, 10.67], [5.22, 5.66, 3.14], [9.66, 8.73, 3.08], [8.37, 5.89, 2.6], [7.85, 6.9, 8.82], [1.25, 9.53, 1.07], [0.37, 2.49, 8.5], [10.9, 10.3, 5.72], [9.05, 10.14, 0.6], [6.6, 0.05, 1.28], [2.16, 0.68, 6.0], [3.84, 10.07, 4.53], [10.78, 6.12, 3.85], [10.25, 4.59, 9.95], [7.25, 2.83, 3.33], [6.72, 7.9, 0.14], [4.69, 7.41, 5.21], [9.41, 0.63, 3.25], [1.83, 10.38, 8.82], [3.23, 1.52, 9.68], [2.78, 3.74, 1.76], [7.78, 5.76, 5.4], [4.69, 5.86, 0.43], [6.24, 1.85, 6.13], [10.47, 4.84, 7.05], [4.77, 7.32, 8.49], [1.58, 6.85, 9.36], [4.83, 4.84, 6.18], [6.46, 1.62, 9.21], [4.17, 2.24, 3.93], [9.67, 2.66, 5.24], [6.51, 8.5, 2.85], [3.73, 0.41, 1.63], [3.86, 8.22, 1.86], [1.94, 7.91, 6.73], [6.54, 0.11, 3.99], [7.82, 8.87, 5.34], [5.47, 2.94, 0.88], [0.99, 1.36, 0.7], [1.27, 0.27, 3.25], [2.43, 5.46, 4.4], [9.96, 9.14, 8.63], [2.25, 4.36, 10.16], [1.75, 8.31, 3.81], [2.17, 5.12, 6.96], [8.67, 0.7, 6.86], [10.32, 3.91, 1.79], [1.38, 2.93, 4.21], [3.71, 2.48, 7.01], [7.25, 9.88, 9.09], [5.37, 10.3, 6.85], [7.41, 5.15, 0.16], [1.72, 6.36, 1.77], [5.39, 4.27, 9.22], [9.97, 7.42, 6.29]], "Zn": [[5.98, 5.75, 4.94], [8.69, 3.96, 3.0], [4.61, 4.35, 1.94], [6.88, 0.55, 7.61]]}}, "density": {"method": "The volume that VASP's r²SCAN+rVV10 gave after the learned potential's quench.", "known_error": "It was 4% from the measured density (root mean square) in 45 oxide glasses and dense films.", "g_per_cm3": 6.69}, "thermal_conductivity": {"method": "Calculated by the harmonic theory of Allen and Feldman, in r²SCAN+rVV10 without spin, by our plane-wave PAW DFT code. That relaxed the cell's atoms again at its volume, to 0.003 eV/Å, and found its force constants by perturbation theory, at 500 eV and Γ. They were interpolated to 4×4×4 wavevectors, with the long-ranged forces of the Born charges. A mode's diffusivity sums its couplings to the others by the heat flux, and we gave that sum's delta function a Gaussian's standard deviation of 0.98 meV, which is four spacings of the lower half of the modes. The modes have Bose–Einstein statistics, and the structure is frozen at every temperature. Anharmonicity, the long free paths of sound waves, any electrons' heat and a film's interfaces are left out.", "known_error": "It usually reads low, and it failed its check on films. For about 55 bulk oxide glasses at room temperature, it gave a median 0.8 of the measured value, and 0.65 to 1.1 for eight in ten. About a quarter of those were measured as diffusivities, which we multiplied by our own heat capacities. For 19 oxide and nitride films the median was 0.8 too, but that range was 0.5 to 1.6, and it predicted the changes between one laboratory's films no better than assuming none. In–Zn and In–Ga–Zn oxides read 0.45 to 0.75, and no oxide of Hf or Zr could be checked. Other temperatures are nearly unchecked, and the cold values can be much lower still, as Si₃N₄'s was at 100 K.", "at_300_k_w_per_m_k": 0.764, "along_x_y_and_z_at_300_k_w_per_m_k": [0.806, 0.782, 0.704], "by_temperature_w_per_m_k": {"100 K": 0.443, "150 K": 0.574, "200 K": 0.664, "250 K": 0.724, "300 K": 0.764, "400 K": 0.813, "500 K": 0.839, "600 K": 0.854}}, "dielectric_response": {"method": "Perturbation theory in r²SCAN+rVV10 by our DFT code, on a shifted 2×2×2 mesh, with the ions' part from the harmonic modes at Γ. One soft mode can dominate that part in a cell.", "known_error": "These weren't themselves checked against measurements. In 356 oxide cells both constants were a median 2% above those of a method in VASP, whose static constant erred by about 25% against measured oxides. That one was 1.6 to 1.8 times too high for five of nine films with much La or Zr, and only 0.4 to 0.6 of the four highest measured constants, those of Nb₂O₅, SrTa₂O₆, LaLuO₃ and a bismuth borate.", "electronic_dielectric_constant": 4.48, "static_dielectric_constant": 16.7, "mean_born_charges_e": {"In": 3.24, "O": -2.16, "Zn": 2.11}}, "notes_on_the_results": {"remarks": ["1 of the 6 melts showed Bragg peaks at first, and ended amorphous only when cooled again, faster."]}, "run_times": ["r²SCAN+rVV10 relaxation, perturbation theory with a field and Allen–Feldman sums in our DFT code (98 atoms): 711 s on 16 vCPUs (AMD EPYC)."]}